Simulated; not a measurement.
{"material": "an amorphous solid of 77.6% SiO₂, 22.4% Na₂O by moles", "nominal_atomic_percent": {"Na": 14.93, "O": 59.2, "Si": 25.87}, "how_its_cells_were_made": "The learned potential PET-MAD-S 1.6 cooled 6 melts of about 100 atoms (starting temperature 3800 to 4200 K) at 83 to 93 K/ps, with its pressure corrected to DFT's, to 45% of their starting temperature, and then to 300 K in a few ps. VASP, in r²SCAN+rVV10 without spin, then relaxed each glass's atoms and volume at 0 K. Springs kept the hot anions from pairing. So fast a quench leaves more disorder than a real glass has, and the composition may really crystallise or unmix.", "cells": 6, "density": {"method": "The volume that VASP's r²SCAN+rVV10 gave after the learned potential's quench.", "known_error": "It was 4% from the measured density (root mean square) in 45 oxide glasses and dense films.", "g_per_cm3": 2.35}, "thermal_conductivity": {"method": "Calculated by the harmonic theory of Allen and Feldman, in r²SCAN+rVV10 without spin, by our plane-wave PAW DFT code. That relaxed each cell's atoms again at its volume, to 0.003 eV/Å, and found its force constants by perturbation theory, at 500 eV and Γ. They were interpolated to 4×4×4 wavevectors, with the long-ranged forces of the Born charges. A mode's diffusivity sums its couplings to the others by the heat flux, and we gave that sum's delta function a Gaussian's standard deviation of 1.2 to 1.3 meV, which is four spacings of the lower half of the modes. The modes have Bose–Einstein statistics, and the structure is frozen at every temperature. Anharmonicity, the long free paths of sound waves, any electrons' heat and a film's interfaces are left out.", "known_error": "It usually reads low, and it failed its check on films. For about 55 bulk oxide glasses at room temperature, it gave a median 0.8 of the measured value, and 0.65 to 1.1 for eight in ten. About a quarter of those were measured as diffusivities, which we multiplied by our own heat capacities. For 19 oxide and nitride films the median was 0.8 too, but that range was 0.5 to 1.6, and it predicted the changes between one laboratory's films no better than assuming none. In–Zn and In–Ga–Zn oxides read 0.45 to 0.75, and no oxide of Hf or Zr could be checked. Other temperatures are nearly unchecked, and the cold values can be much lower still, as Si₃N₄'s was at 100 K.", "numerical_tests": "In tests on three to fourteen oxide cells each, other k-points, a higher cutoff or HSE06 moved the value at 300 K by under 2%. Twice the atoms moved Al₂O₃'s by 2%, and SiO₂'s by −1 ± 8%. VASP's force constants, with our own sum, agreed within 3% in two cells.", "cautions": ["Some of these results are doubtful; see the notes after them."], "at_300_k_w_per_m_k": 0.812, "its_standard_error_over_the_cells": 0.03, "by_cell_at_300_k_w_per_m_k": {"1": 0.742, "2": 0.77, "3": 0.849, "4": 0.847, "5": 0.92, "6": 0.746}, "thermal_diffusivity_at_300_k_mm2_per_s": 0.427, "by_temperature_w_per_m_k": {"100 K": 0.438, "150 K": 0.587, "200 K": 0.688, "250 K": 0.759, "300 K": 0.812, "400 K": 0.886, "500 K": 0.932, "600 K": 0.962}, "notes_on_the_results": {"cautions": ["In cell 5, some interpolated modes away from Γ are imaginary, and are left out."]}}, "minimum_thermal_conductivity": {"method": "Cahill and Pohl's formula, for comparison, with the speeds of sound from Voigt's averages of VASP's r²SCAN+rVV10 elastic constants. For those a learned potential proposed how the ions follow a strain.", "known_error": "For about 75 oxides and nitrides, the value at 300 K was a median 1.0 times the measured one, and 0.7 to 1.6 for eight in ten. Such cells' Young's moduli average about a fifth under the measured ones, so the speeds are probably a tenth low.", "longitudinal_and_transverse_speeds_km_per_s": [5.17, 3.0], "at_300_k_w_per_m_k": 0.94, "at_high_temperature_w_per_m_k": 1.1}, "thermodynamics": {"method": "Our harmonic sums over the same r²SCAN+rVV10 modes of our DFT code, at constant volume.", "known_error": "They weren't checked against measurements. They leave out anharmonicity, expansion, the glass transition and the configurational entropy.", "heat_capacity_j_per_g_k": {"100 K": 0.341, "150 K": 0.502, "200 K": 0.627, "250 K": 0.727, "300 K": 0.808, "400 K": 0.93, "500 K": 1.01, "600 K": 1.07}, "vibrational_entropy_at_300_k_j_per_k_and_mole_of_atoms": 17.4, "zero_point_energy_mev_per_atom": 90.8}, "vibrations": {"method": "Our sums over the same harmonic r²SCAN+rVV10 modes and Allen–Feldman diffusivities of our DFT code, with the cells pooled. A participation ratio is 1 where all atoms share a mode's energy equally.", "known_error": "They weren't checked against measurements. In four cells of various glasses, VASP's wavenumbers agreed within about 5 cm⁻¹ (root mean square). So small a cell describes the lowest band poorly, and overstates a localised mode's participation ratio.", "columns": ["per cent of the modes", "their mean diffusivity in mm²/s", "per cent of the conductivity at 300 K", "their mean participation ratio at Γ", "per cent of the infrared intensity at Γ, by the Born charges of every cell"], "by_wavenumber_per_cm": {"0 to 100": [8.6, 0.705, 21.4, 0.32, 0.6], "100 to 200": [16.4, 0.541, 30.3, 0.34, 2.1], "200 to 300": [14.3, 0.426, 19.4, 0.38, 2.8], "300 to 400": [12.1, 0.343, 11.8, 0.42, 4.4], "400 to 500": [11.2, 0.32, 8.9, 0.44, 10.8], "500 to 600": [4.8, 0.213, 2.1, 0.35, 2.9], "600 to 700": [4.5, 0.254, 1.9, 0.32, 3.0], "700 to 800": [6.0, 0.212, 1.7, 0.25, 5.6], "800 to 900": [2.9, 0.101, 0.3, 0.15, 4.8], "900 to 1000": [4.5, 0.109, 0.4, 0.12, 21.1], "1000 to 1100": [8.5, 0.211, 1.1, 0.21, 29.3], "1100 to 1200": [5.6, 0.244, 0.6, 0.17, 11.4], "1200 to 1300": [0.7, 0.134, 0.0, 0.03, 1.2]}}, "dielectric_response": {"method": "Perturbation theory in r²SCAN+rVV10 by our DFT code, on a shifted 2×2×2 mesh, with the ions' part from the harmonic modes at Γ. One soft mode can dominate that part in a cell, so these are medians over every cell.", "known_error": "These weren't themselves checked against measurements. In 356 oxide cells both constants were a median 2% above those of a method in VASP, whose static constant erred by about 25% against measured oxides. That one was 1.6 to 1.8 times too high for five of nine films with much La or Zr, and only 0.4 to 0.6 of the four highest measured constants, those of Nb₂O₅, SrTa₂O₆, LaLuO₃ and a bismuth borate.", "electronic_dielectric_constant": 2.19, "static_dielectric_constant": 5.7, "mean_born_charges_e": {"Na": 1.06, "O": -1.6, "Si": 3.04}}, "run_times": ["r²SCAN+rVV10 relaxation, perturbation theory with a field and Allen–Feldman sums in our DFT code, 6 runs (96 to 102 atoms): 386 to 483 s each on 16 vCPUs (AMD EPYC)."]}